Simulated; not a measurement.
{"formula": "BiPS4", "space_group": "Ibca", "property": "dielectric response", "method": {"name": "r²SCAN perturbation theory for the field, and r²SCAN+rVV10 finite displacements for the vibrations, at 0 K", "program": "dft", "known_error": "In our tests of r²SCAN on salts of Pb or Bi, without spin–orbit coupling, no electronic permittivity under 10 was compared with a measurement."}, "notes": ["The indices and the reflectance, at normal incidence, hold well below the gap and above the vibrations, and the polarisability is by Clausius and Mossotti's relation. A single permittivity is a mean over directions, and the single index and the reflectance follow from the mean electronic permittivity. The principal indices are listed lowest first, and the birefringence is their spread.", "Tensors have x along a and y in the plane of a and b, and a Born tensor is that of the atom at its site's listed position, with a row for each direction of the field. An element's sites are numbered in the structure's order.", "The listed frequencies are harmonic, at Γ and transverse, with each degenerate set given once, and a negative one is imaginary. Stability away from Γ wasn't calculated.", "The remaining notes are on the crystal's structure and ground state.", "Without spin–orbit coupling, the gap in r²SCAN+rVV10 of a compound of Pb, Bi or Po can be far wider than the real one, as it is in PbTe and Bi₂Te₃.", "With spin–orbit coupling a gap in r²SCAN+rVV10 is usually too narrow, so it needn't be nearer the real one than the gap without."], "caution": "Some of these results are doubtful; see the notes after them.", "values": {"static_permittivity": null, "electronic_permittivity": 7.49, "ionic_permittivity": null, "refractive_index": 2.74, "principal_refractive_indices": [2.723, 2.731, 2.757], "birefringence": 0.034, "reflectance_below_the_gap": 0.216, "electronic_polarisability_Å3_per_formula_unit": 23.4, "static_permittivity_tensor": null, "electronic_permittivity_tensor": [[7.41, 0, 0], [0, 7.46, 0], [0, 0, 7.6]], "born_charges_e": [{"site": "Bi1", "mean": 5.2, "tensor": [[5.84, 0.08, 0], [0.63, 4.96, 0], [0, 0, 4.8]]}, {"site": "Bi2", "mean": 5.31, "tensor": [[4.57, 0.15, 0], [0.01, 5.68, 0], [0, 0, 5.67]]}, {"site": "P1", "mean": 2.61, "tensor": [[0.92, 0, 0], [0, 3.26, 0.89], [0, 1.15, 3.66]]}, {"site": "P2", "mean": 2.49, "tensor": [[3.57, 0, -1.23], [0, 0.88, 0], [-0.8, 0, 3.02]]}, {"site": "S1", "mean": -2.16, "tensor": [[-0.76, -0.01, 0.22], [-0.15, -3.68, 0.03], [0.58, 0.29, -2.04]]}, {"site": "S2", "mean": -1.86, "tensor": [[-2.24, -0.32, 0.31], [0.17, -0.86, -0.27], [0.32, -0.07, -2.48]]}, {"site": "S3", "mean": -1.73, "tensor": [[-0.83, 0.03, 0.48], [-0.29, -2.09, -0.75], [0.26, -0.83, -2.27]]}, {"site": "S4", "mean": -2.06, "tensor": [[-3.62, -0.07, 0.46], [0.23, -0.76, 0.29], [-0.26, 0.63, -1.79]]}], "infrared_active_frequencies_cm-1": [10, 17, 25, 37, 46, 60, 63, 71, 77, 80, 81, 88, 91, 97, 103, 107, 115, 125, 125, 126, 142, 149, 152, 162, 165, 174, 179, 192, 197, 225, 227, 250, 258, 259, 264, 273, 273, 283, 285, 300, 310, 416, 418, 531, 532, 537, 540, 545, 547, 550, 550, 560, 575], "permittivity_that_each_adds": null, "other_optical_frequencies_cm-1": [-14, 15, 25, 35, 37, 41, 44, 44, 48, 51, 66, 68, 71, 73, 77, 79, 82, 82, 84, 86, 95, 96, 97, 108, 109, 113, 115, 116, 120, 125, 135, 138, 138, 139, 146, 158, 160, 168, 169, 170, 172, 179, 186, 197, 199, 202, 209, 215, 225, 229, 237, 250, 252, 254, 255, 261, 261, 265, 266, 269, 272, 277, 286, 286, 292, 296, 307, 316, 414, 415, 418, 419, 423, 423, 532, 532, 536, 539, 542, 545, 545, 551, 551, 554, 554, 556, 565, 576], "highest_polar_longitudinal_frequency_cm-1": 579}, "structure": {"cell": {"a": 11.058, "b": 10.6, "c": 19.535}, "sites": [["Bi", "8e", 0, 0.25, 0.1059], ["Bi", "8e", 0, 0.25, 0.3624], ["P", "8c", 0.0366, 0, 0.25], ["P", "8d", 0.25, 0.2814, 0], ["S", "16f", 0.0707, 0.0046, 0.6646], ["S", "16f", 0.0958, 0.1108, 0.4964], ["S", "16f", 0.1409, 0.1584, 0.2578], ["S", "16f", 0.2404, 0.1738, 0.0864]], "relaxed_in": "r²SCAN+rVV10", "starting_structure": "a measured one from the Crystallography Open Database"}, "ground_state": {"method": "r²SCAN+rVV10", "program": "dft", "energy_above_hull_meV_per_atom": 0, "magnetic_order": "none"}, "notes_on_the_results": {"notes": ["The static permittivity is too unsure to count as a result. A polar vibration, at 17 cm⁻¹, is too near zero to tell whether the crystal would distort, since for such a vibration a real frequency under 20 cm⁻¹ can't be told from an imaginary one. As calculated, the static permittivity would be 114 along a, 64.1 along b and 24.6 along c, with a mean of 67.5.", "The lowest optical vibration's kinetic energy is 88% Bi and 11% S, and the highest one's 63% P and 37% S.", "By site, the lowest vibration's kinetic energy is 81% Bi2.", "The structure's symmetry forbids piezoelectricity.", "The remaining notes are on the crystal's structure and ground state.", "An estimate puts this formula's other structure higher. It rests on a stored DFT result in the DFT code's r²SCAN+D4, shifted by a fit to the scale of the DFT code's r²SCAN+rVV10. Only the shift depends on a structure that a learned potential relaxed.", "The ground state's band edges weren't searched for again with spin–orbit coupling, so its gap with that may be too wide."]}, "run_times": {"this_property": ["r²SCAN+rVV10 finite-difference Γ-point phonons with their ground state (48 atoms, 16 k-points): 9.2 min on 16 vCPUs (AMD EPYC).", "r²SCAN DFPT permittivity and Born charges with their ground state (48 atoms, 16 k-points, further k-points of its own for the field's response): 2.0 min on 16 vCPUs (AMD EPYC).", "Together these used 3.0 vCPU-hours."]}}